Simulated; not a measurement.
{"formula": "Cd2P2Se6", "space_group": "C2/m", "property": "effective masses", "method": {"name": "r²SCAN+rVV10 without spin–orbit coupling or phonons, as the bare bands' conductivity masses, averaged over each edge's carriers at 300 K", "program": "The DFT code and BoltzTraP2 26.3.1", "known_error": "In our tests against HSE06 with spin–orbit coupling, r²SCAN's mean masses were 8% off for the electrons of 12 semiconductors and 13% off for the holes of nine, which were mostly too light."}, "notes": ["The layers lie in the ab plane.", "A carrier's mass is the harmonic mean over directions.", "The distance to the next band is the least at one k-point, among the states within 0.1 eV of the edge.", "Coordinates of k are in the reciprocal axes of the conventional cell.", "The remaining notes are on the crystal's structure and ground state.", "The gap in r²SCAN+rVV10 is typically 20 to 30% too narrow, by our tests."], "structure": {"cell": {"a": 6.514, "b": 11.284, "c": 7.176, "beta": 107.17}, "sites": [["Cd", "4g", 0, 0.1677, 0], ["P", "4i", 0.4472, 0, 0.835], ["Se", "4i", 0.26, 0, 0.256], ["Se", "8j", 0.244, 0.3392, 0.2596]], "relaxed_in": "r²SCAN+rVV10", "starting_structure": "a calculated one from the Alexandria database"}, "values": {"electron_mass_mₑ": 0.22, "electron_masses_by_direction_mₑ": {"at 4° from the normal to the ab plane": 0.66, "across that direction": 0.17}, "electron_mass_within_layers_mₑ": 0.17, "electron_density_of_states_mass_mₑ": 0.26, "effective_density_of_conduction_states_at_300_K_per_cm3": 3.3e+18, "conduction_bottom_at": "Γ", "distance_to_the_next_conduction_band_eV": 0.87, "hole_mass_mₑ": 0.76, "hole_masses_by_direction_mₑ": {"along b": 0.51, "at 9° from the normal to the bc plane": 0.59, "at 9° from c": 3.3}, "hole_mass_within_layers_mₑ": 0.55, "hole_density_of_states_mass_mₑ": 1.6, "effective_density_of_valence_states_at_300_K_per_cm3": 5e+19, "valence_top_at": "near k = (0.35, 1, −0.41)", "distance_to_the_next_valence_band_eV": 0.27}, "ground_state": {"method": "r²SCAN+rVV10", "program": "dft", "energy_above_hull_meV_per_atom": 0, "magnetic_order": "none"}, "run_times": {"this_property": ["r²SCAN+rVV10 single point with band energies, 5 runs (10 atoms, 36 k-points): from 7 s (bands at 320 k-points) to 39 s (bands at 282 k-points) on 16 vCPUs, summing to 1.7 min.", "r²SCAN+rVV10 single point with band energies (10 atoms, 36 k-points, bands at 1 k-point): 11 s on 4 vCPUs (Intel Xeon).", "BoltzTraP2, band interpolation and Boltzmann transport (10 atoms, 3 bands, 561 irreducible k-points): 8 s on 4 vCPUs (Intel Xeon).", "Together these used 28 vCPU-minutes."]}}